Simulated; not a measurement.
{"formula": "MgGe2O5", "space_group": "P-1", "property": "point defect", "of": {"defect": "interstitial O"}, "method": {"name": "HSE06 supercell at one k-point, with the atoms held where r²SCAN left them after a search in PBEsol, and corrected for its size", "program": "VASP 6.6.1, with our DFT code for the band gap and the permittivities, and pydefect 0.10.1 for the correction"}, "notes": ["Charges from +2 to −2 were calculated, in a supercell of 80 atoms whose images lie 9.6 Å apart. There, at one mean-value k-point, away from Γ, VASP relaxed 16 defect structures with PBEsol, and then, with r²SCAN, the best at each charge that the defect held. A relaxation stops, often at its first step in the second functional, once it is predicted to gain under 4 meV more in the first or 8 meV in the second, and that gain is counted. One that runs out of steps may have up to 50 meV left. The size correction (after Kumagai and Oba) uses a static permittivity of 10.5 to 12.9 by axis.", "Each charge's spin was chosen at a k-point that splits degenerate levels, and in PBEsol unless another came close there, so a higher one may be the true one. Only its likeliest places were calculated, so a lower one may have been missed. Only the nearest neighbours are listed, so longer bonds may be left out.", "The remaining notes are on the crystal's structure and ground state.", "The gap in r²SCAN is typically 20 to 30% too narrow, by our tests."], "caution": "Some of these results are doubtful; see the notes after them.", "structure": {"cell": {"a": 5.081, "b": 5.491, "c": 6.727, "alpha": 105.87, "beta": 97.64, "gamma": 111.55}, "sites": [["Mg", "2i", 0.3628, 0.7321, 0.2604], ["Ge", "1a", 0, 0, 0], ["Ge", "1b", 0, 0, 0.5], ["Ge", "2i", 0.3083, 0.678, 0.7593], ["O", "2i", 0.0087, 0.356, 0.1507], ["O", "2i", 0.1215, 0.9542, 0.2504], ["O", "2i", 0.2847, 0.8559, 0.5776], ["O", "2i", 0.3122, 0.359, 0.6218], ["O", "2i", 0.408, 0.1965, 0.0045]], "relaxed_in": "r²SCAN", "starting_structure": "a guess, made by putting other elements into another crystal's structure, and relaxing or resizing it with learned potentials"}, "values": {"host_band_gap_eV": 4.66, "stable_charges": [2, 1, 0, -1, -2], "transition_levels": [{"charges": "+2/+1", "above_valence_band_eV": 0.94, "below_conduction_band_eV": 3.72}, {"charges": "+1/0", "above_valence_band_eV": 1.0, "below_conduction_band_eV": 3.66}, {"charges": "0/-1", "above_valence_band_eV": 2.89, "below_conduction_band_eV": 1.77}, {"charges": "-1/-2", "above_valence_band_eV": 3.24, "below_conduction_band_eV": 1.42}]}, "ground_state": {"method": "r²SCAN", "program": "our DFT code", "energy_above_hull_meV_per_atom": 33, "magnetic_order": "none"}, "notes_on_the_results": {"notes": ["VASP then ran HSE06 on five of the defect's structures and on the perfect cell, with the atoms held. Those are the states that were stable in r²SCAN or might become so, and the hybrid hasn't tested any other charge. The valence-band top is the perfect cell's highest level, moved by r²SCAN's step from its k-point to the true top, and the gap of 4.7 eV is HSE06's by our DFT code.", "As the Fermi level rises through the gap, the defect's charge goes from +2 to +1, then 0, then −1, then −2. (+2/+1) lies 0.94 eV above the valence-band top and 3.72 eV below the conduction-band bottom. (+1/0) lies 1.00 eV above the valence-band top and 3.66 eV below the conduction-band bottom. (0/−1) lies 2.89 eV above the valence-band top and 1.77 eV below the conduction-band bottom. (−1/−2) lies 3.24 eV above the valence-band top and 1.42 eV below the conduction-band bottom.", "Counting from the valence-band top, the study from r²SCAN's energies, in the same gap, has (+2/+1) at 0.73 eV; (+1/0) at 1.08 eV; (0/−1) at 2.76 eV; (−1/−2) at 3.30 eV.", "At a charge of −2, it has 1 Ge at 1.79 Å and 2 Mg at 2.01 to 2.16 Å, and one O atom has moved 1.1 Å away from it. At a charge of −1, with one unpaired electron and 66% of the atoms' spin on one O, it has 1 Ge at 1.89 Å, 2 O at 2.05 to 2.22 Å and 2 Mg at 2.06 to 2.33 Å, and one O atom has moved 0.8 Å away from it. At a charge of 0, it has 1 O at 1.53 Å. At a charge of +1, with one unpaired electron and 86% of the atoms' spin on two O, it has 1 O at 1.39 Å. At a charge of +2, it has 2 O at 1.44 to 1.47 Å.", "At a charge of +1, HSE06 leaves a force of 2.0 eV/Å, net of any in the perfect cell, on an atom, so that state might gain up to some tenths of an eV by relaxing.", "The charge +1 is stable by only 0.03 eV, which is within this method's error, so it may not be stable at all. In the study in r²SCAN, the last hole at a charge of +2 is bound hardly more deeply, if at all, than one that traps itself in the perfect crystal, which gains 0.91 eV with its self-interaction avoided. So it may belong or pass to the host, and that charge may not be stable. HSE06 often makes so wide a gap too narrow, by a few tenths of an eV or, in the widest, by over 2 eV, so levels may lie further from one edge or both than is given, and one just inside the true gap may be missed.", "The remaining notes are on the crystal's structure and ground state.", "Learned potentials relaxed some other structures of this formula and put them higher, and DFT didn't calculate them, so one may still be lower."], "on_the_method": {"known_error": "This sort of defect wasn't checked systematically, but donors' levels deeper than 0.1 eV were 0.3 eV from measured ones on average, and anion vacancies' 0.5 eV."}}, "run_times": {"this_property": ["Our DFT code, r²SCAN single point (16 atoms, 60 k-points): 7 s on 4 vCPUs (AMD EPYC).", "Our DFT code, HSE06 single point with band energies (16 atoms, 48 k-points, bands at 1 k-point): 63 s on 16 vCPUs (AMD EPYC).", "Our DFT code, r²SCAN single point with band energies (16 atoms, 120 k-points, bands at 4 k-points): 7 s on 16 vCPUs (AMD EPYC).", "Our DFT code, r²SCAN DFPT Γ-point phonons, permittivity and Born charges with their ground state (16 atoms, 60 k-points, further k-points of its own for the field's response): 37 s on 16 vCPUs (AMD EPYC).", "pydefect, finite-size charge corrections, 19 runs: 2 to 3 s each on 4 vCPUs (AMD EPYC), summing to 47 s.", "Its runs, timed or not, include those on the perfect crystal, and the semilocal search for the defect's structures."]}}